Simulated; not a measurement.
{"formula": "Zr3CN2", "space_group": "P-3m1", "property": "optical response and colour of a metal", "method": {"name": "r²SCAN", "program": "dft", "known_error": "In our tests on 21 metals, its reflectance near 633 nm missed the measured one by 4 percentage points in the median, but by 19 to 28 in copper, TiN and AuAl₂, and in an earlier test by 38 in VN."}, "notes": ["The spectrum is that of independent particles, without local fields or spin–orbit coupling. The free electrons' damping isn't calculated, but taken as 0.1 eV. The transitions between bands are smeared by 0.1 eV, and their lifetimes, which would smooth peaks and dips, are left out.", "A reflectance is a flat surface's at normal incidence, and the colour is that of its mirror reflection in daylight. They and ε are means over polarisations. The film is free-standing and has that mean ε, and the sunlight is AM1.5G. The sphere is far smaller than the wavelength, and a value for a range is a mean over photon energy. The dip is the lowest clear local minimum from 390 to 750 nm, and its place is only rough.", "The lowest plasmon is taken as the first energy at which ε₁ rises through zero with an ε₂ under 2, or under 5 if that zero is sharp. The strongest peak of energy loss can lie far higher."], "caution": "The crystal's structure or ground state is in some doubt; see the notes after the results.", "structure": {"cell": {"a": 3.274, "c": 8.022}, "sites": [["Zr", "1a", 0, 0, 0], ["Zr", "2d", "1/3", "2/3", 0.3354], ["C", "1b", 0, 0, 0.5], ["N", "2d", "1/3", "2/3", 0.8393]], "relaxed_in": "r²SCAN", "starting_structure": "a calculated one, made by putting other elements into a structure from the Materials Project or the Crystallography Open Database and relaxing it with the learned potential PET-OMat"}, "values": {"unscreened_plasma_energy_of_free_electrons_eV": 7.14, "least_unscreened_plasma_energy_over_polarisations_eV": 7.0, "polarisation_of_plasmon_and_onset": "none, as they are those of the mean ε", "lowest_plasmon_eV": 2.41, "interband_onset_eV": null, "width_of_clear_window_above_plasmon_eV": 0.0, "reflectance_percent": {"450 nm": 15, "550 nm": 43, "633 nm": 78, "650 nm": 81}, "permittivity_at_633_nm": {"ε1": -5.3, "ε2": 2.0}, "dip_in_reflectance": {"wavelength_nm": 480, "reflectance_percent": 15}, "interband_ε2": {"0.5 eV": 9.8, "0.75 eV": 3.6, "1 eV": 1.9, "1.25 eV": 1.3, "1.5 eV": 0.95, "2 eV": 1.4, "3 eV": 2.7, "5 eV": 8.1}, "plasmonic_quality_−ε1/ε2_at_633_nm": 2.7, "colour_CIELAB": {"L*": 73, "a*": 23, "b*": 46, "C*": 51}, "sunlight_absorbed_by_an_opaque_piece_percent": 30, "daylight_through_a_10_nm_film_percent": 77, "width_of_hyperbolic_range_eV": 0.0, "absorption_of_a_small_sphere_in_water_um2_per_um3": {"400 to 700 nm": 40, "700 to 1350 nm": 2.4}, "mean_interband_ε2_from_800_to_2500_nm": 2.8}, "ground_state": {"method": "r²SCAN", "program": "dft", "energy_above_hull_meV_per_atom": 14, "magnetic_order": "none"}, "notes_on_the_results": {"notes": ["The free electrons' plasma energy is 7.14 eV (7.2 across c and 7.0 along c). With the transitions between bands, the lowest plasmon lies at 2.41 eV, where the mean ε₁ rises through zero and ε₂, with the free electrons' part, is 2.2. With such a loss a zero counts only if its width is under a fifth of its energy, and this one's width is 0.48 eV. By axis, the lowest plasmons are: none under 8 eV (a zero at 2.41 eV is too damped) across c and 2.41 eV along c.", "Up to 8 eV, the mean ε₂ of the transitions between bands has a local peak of 9.8 at 5.7 eV. It is already over 1 at 0.3 eV, the lowest energy that is looked at, so no onset is given. But it falls under 1 higher up. Counting only energies below 5 eV, it stays there longest from 1.45 eV, and that stretch ends at 1.76 eV. It is over 1 at the plasmon, so no clear window, in which it would stay under 1, opens there.", "At 633 nm, depending on the polarisation, it reflects 76% across c and 81% along c, a contrast of 5 points.", "Between 0.5 and 5 eV, a small sphere of it in water absorbs with its most prominent peak at 2.09 eV, where its cross-section for each volume is 111 μm² per μm³ and ε is −3.5 + 1.8i. The sphere's plasmon needs ε₁ near −3.5 and a small ε₂.", "The remaining notes are on the crystal's structure and ground state.", "The crystal lies 14 meV per atom above another structure of this formula, one from Alexandria in space group Immm."]}, "run_times": {"this_property": ["r²SCAN single point with independent-particle optics (6 atoms, 882 k-points, 40 empty bands): 8.3 min on 4 vCPUs (AMD EPYC)."]}}